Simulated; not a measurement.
{"formula": "Hf6Co7Ga16", "space_group": "Fm-3m", "property": "magnetocrystalline anisotropy and orbital moments", "method": {"name": "r²SCAN with spin–orbit coupling, by second variation with a local stand-in for r²SCAN's exchange–correlation kernel in the spins' response", "program": "dft", "known_error": "We haven't tested its orbital moments against measurements."}, "notes": ["Orbital moments are means over a site's atoms, within atomic spheres, in second variation, and positive where parallel to the atom's spin.", "The finest k-mesh has 125 points, with 228 empty bands and a smearing of 0.1 eV.", "The remaining notes are on the crystal's structure and ground state.", "r²SCAN puts the magnetic metals Cr, Fe and Co too low in energy beside many of their compounds, so one that has been made can seem unstable, most of all where that element is among its competing phases.", "r²SCAN can give a metal moments that are too large, or that the real one lacks, and can choose the wrong order."], "values": {"anisotropy_constant_MJ_per_m3": null, "spin_magnetisation_T": 0.12, "orbital_moments_μB": {"spins along a": {"Hf": -0.006, "Co1": 0.034, "Co2": 0.055}}}, "structure": {"cell": {"a": 11.92}, "sites": [["Hf", "24e", 0.3011, 0, 0], ["Co", "4a", 0, 0, 0], ["Co", "24d", 0, 0.25, 0.25], ["Ga", "32f", 0.1211, 0.1211, 0.1211], ["Ga", "32f", 0.3402, 0.3402, 0.3402]], "relaxed_in": "r²SCAN", "starting_structure": "a calculated one from the Materials Project"}, "ground_state": {"method": "r²SCAN", "program": "dft", "energy_above_hull_meV_per_atom": 60, "magnetic_order": "ferrimagnetic"}, "notes_on_the_results": {"notes": ["In the calculated order, spins are opposed in all of the Co1–Co2 pairs at 4.21 Å and in none of the Co2–Co2 pairs at 4.21 Å. An element's sites are numbered as they come in the structure. The real crystal's pattern can be another.", "Spin–orbit coupling is added to the collinear state by second variation. In r²SCAN the spin moments within atomic spheres are Hf 0.09, Co1 −0.71, Co2 0.69 μB.", "The crystal and its order are cubic, so to second order in the coupling no direction is favoured. The fourth-order constant that is left isn't calculated. In a metal it is usually some hundredths of a MJ/m³, but can be much more where an atom has a large orbital moment."]}, "run_times": {"this_property": ["r²SCAN single point with force-theorem magnetic anisotropy (29 atoms, 5×5×5 k-mesh, spin-polarised): 93 s on 16 vCPUs (AMD EPYC)."]}}